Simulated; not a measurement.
{"formula": "Ba2MnB6O12", "space_group": "R-3", "property": "lattice thermal conductivity", "of": {"temperature_K": 600}, "method": {"name": "the phonons' Boltzmann equation with three-phonon, four-phonon and isotope scattering but none by spins, and wave-like tunnelling between branches, on forces from r²SCAN+U", "program": "The DFT code, phono3py 4.13 and FourPhonon 1.3, with our own scripts for the force constants", "known_error": "In our tests near 300 K, some in PBEsol, crystals that were too anharmonic for this method or had imaginary modes came out at 0.3 to 4 times the measured value."}, "notes": ["The forces are those of the ferromagnetic state that was calculated, at 0 K. Heat that the spins carry is left out, and so is their scattering of phonons. That scattering would lower the lattice's part, above all where the spins are disordered. In our test at 300 K, MnF₂, MnO and MnTe, and NiO and Fe₂O₃ with a U, came out at 0.7 to 1.4 times their measured conductivities, but Cr₂O₃ at 3.4 times.", "An element's sites are numbered in the order in which the structure lists them.", "Wavevectors q are in the reciprocal axes of the conventional cell.", "The remaining notes are on the crystal's structure and ground state.", "In our tests on oxides of divalent Mn or Ni, the gap in r²SCAN with a U was mostly too narrow, by up to 1.8 eV.", "r²SCAN+U can choose the wrong magnetic order, or give one to a crystal that really has none."], "caution": "Some of these results are doubtful; see the notes after them.", "values": {"conductivity_W_per_m_K": null}, "structure": {"cell": {"a": 7.118, "c": 16.92}, "sites": [["Ba", "6c", 0, 0, 0.2105], ["Mn", "3a", 0, 0, 0], ["B", "18f", 0.0522, 0.2217, 0.5874], ["O", "18f", 0.0022, 0.7598, 0.0828], ["O", "18f", 0.0497, 0.2133, 0.4113]], "relaxed_in": "r²SCAN+U (U = 1.7 eV on Mn)", "starting_structure": "a measured one from the Crystallography Open Database"}, "ground_state": {"method": "r²SCAN+U", "program": "dft", "energy_above_hull_meV_per_atom": 0, "magnetic_order": "ferromagnetic", "kind_of_order_is_decided_in_this_method": false}, "notes_on_the_results": {"notes": ["The conductivity isn't settled, since the calculation gives its phonons a mean width of 10.8% of their frequencies, which is too wide for the method, whose limit is 8%. That width may be the method's error, since the crystal has stiff bonds, with phonons up to 1538 cm⁻¹, and where such bonds swing, as in a molecular ion, this method can overstate four-phonon scattering. Without four-phonon scattering, whose calculated rates are unsure once they are so high, the mean width would be 4.1%. The fitted force constants give no imaginary phonon.", "The solution itself came to 1.32 W/(m K), as a mean over directions. That and the figures below may be far off, and count as no values. In our tests, crystals that were too anharmonic mostly came out at 0.4 to 0.9 times their measured conductivities, but CuI at 4 times. The force constants were fitted to the forces in 68 randomly displaced supercells, with Born charges found by perturbation theory with PBEsol+U, on the crystal as relaxed in that, with a U of 3.9 eV on Mn.", "By direction, the solution came to 1.49 W/(m K) in the plane of a and b, and 0.99 along c.", "The heat capacity is 2.88 MJ/(m³ K). In displacements as large as classical thermal motion's, the cubic forces are 19% of the harmonic ones. The strongest bonds set that figure, which says little of a loosely held atom. Over all the modes, most of which carry little heat, the phonons' widths are on average 10.8% of their frequencies, and would be 4.1% without four-phonon scattering. Four-phonon collisions make 26% of the scattering of those that carry the heat.", "Half of the heat is carried by phonons below 50 cm⁻¹, and nine tenths below 109, in a spectrum that reaches 1538 and whose widest gap runs from 783 to 964. Half is carried by free paths of over 13 nm, in modes that hold 0.43% of the heat capacity. Half is carried by phonons that are faster than 3.0 km/s, and half by those that live longer than 2.7 ps. These medians follow whichever modes still carry the heat, so more scattering can raise them.", "By frequency, 50% of the heat is carried below 50 cm⁻¹, and from there, in steps of 25 cm⁻¹, the shares are 37, 3, 1, 1, 1, 1 and 1%, with 5% above 225. By branch, counted from the lowest at each wavevector, the first 6 carry 23, 32, 32, 1, 1 and 1%, and the other 57 together 10%.", "These are the 8 modes with the largest shares of the heat on this mesh of 225 wavevectors, each with its number of equivalent wavevectors, its frequency, speed and lifetime, and their joint share: branch 2 at q = (1/5, 0, 0), ×6, 42 cm⁻¹, 3.5 km/s, 6.5 ps, 8.8%; branch 3 at q = (0, 0, 1/3), ×2, 27 cm⁻¹, 4.1 km/s, 25 ps, 8.4%; branch 3 at q = (1/5, 0, 0), ×6, 69 cm⁻¹, 5.5 km/s, 2.4 ps, 7.9%; branch 3 at q = (1/5, 0, 1/3), ×6, 68 cm⁻¹, 5.2 km/s, 2.6 ps, 6.1%; branch 2 at q = (0, 1/5, 1/3), ×6, 40 cm⁻¹, 3.4 km/s, 5.6 ps, 5.6%; branch 1 at q = (1/5, 0, 1/3), ×6, 32 cm⁻¹, 2.9 km/s, 5.8 ps, 4.1%; branch 3 at q = (0, 1/5, 1/3), ×6, 71 cm⁻¹, 4.8 km/s, 2.1 ps, 4.0%; branch 2 at q = (1/5, 0, 1/3), ×6, 46 cm⁻¹, 3.4 km/s, 3.9 ps, 3.8%. The modes nearest Γ also stand for the longer waves that the mesh misses, so their shares, and those of the lowest frequencies, depend on the mesh. The four-phonon rates are sampled at random, so the lifetime and share of a mode that is scattered mostly that way can be far off.", "It would be 33% higher without four-phonon scattering, 1% higher with one isotope of each element, and the same by relaxation times. Tunnelling between modes gives 36% of it, or 0.47 W/(m K), which is left out of the shares of the heat above. Our own correction for the longest sound waves, which phono3py's mesh samples poorly, gives 13% of the conductivity. In grains of 100 nm, whose walls scatter every phonon, it is 1.19 W/(m K), or 90% as much. Of the heat in those grains, tunnelling aside, half is carried below 53 cm⁻¹ and nine tenths below 140, and the lowest three branches carry 85%. With the bulk crystal's tunnelling, the conductivity within such a grain is 1.38 W/(m K) along a, 1.38 along b and 0.81 along c. Tunnelling isn't calculated again for the mean values without four-phonon scattering, with one isotope of each element and in grains, but is held at 0.47 W/(m K).", "By the fitted force constants, the lowest optical mode at Γ is 94 cm⁻¹, moving the atoms mostly along c, with 98% of its kinetic energy on Ba; and the lowest mode of the waves that double the cell, at q = (0, 0, 3/2), is 46 cm⁻¹, moving the atoms mostly perpendicular to c, with 69% of its kinetic energy on Ba and 23% on O (13% on O2 and 10% on O1).", "At 600 K its phonons are strongly damped. Heat then also shifts their frequencies, which is left out, and can change the value by a third or more. The widths and the four-phonon share may be too high, and the conductivity too low, since the crystal has stiff bonds, with phonons up to 1538 cm⁻¹, and where such bonds swing, as in a molecular ion, this method can overstate four-phonon scattering.", "A separate calculation of its harmonic spectrum, by frozen waves, found no imaginary mode at its own wavevectors.", "The remaining notes are on the crystal's structure and ground state.", "The magnetic order is undecided, since the lowest states are too close to rank with confidence.", "The gap depends on the order: in r²SCAN+U and on the same k-points, another state, with opposed spins and no net moment, has a gap that is 0.10 eV wider."]}, "run_times": {"this_property": ["Drawing of randomly displaced supercells: 2 s on 4 vCPUs (AMD EPYC).", "r²SCAN+U single point, 72 runs (spin-polarised): from 9 s (84 atoms, 2 k-points) to 30 s (105 atoms, 6 k-points) on 16 vCPUs (AMD EPYC), summing to 20 min.", "PBEsol+U single point (21 atoms, 50 k-points, spin-polarised): 14 s on 4 vCPUs (AMD EPYC).", "PBEsol+U single point (21 atoms, 162 k-points, spin-polarised): 10 s on 16 vCPUs (AMD EPYC).", "PBEsol+U relaxation (21 atoms, 50 k-points, spin-polarised, 6 steps): 10 s on 16 vCPUs (AMD EPYC).", "PBEsol+U single point with band energies, 2 runs (21 atoms, 162 k-points, spin-polarised): 11 s (bands at 10 k-points) and 13 s (bands at 42 k-points) on 16 vCPUs (AMD EPYC).", "PBEsol+U DFPT permittivity and Born charges with their ground state (21 atoms, 50 k-points, spin-polarised): 90 s on 16 vCPUs (AMD EPYC).", "phono3py and FourPhonon, phonon Boltzmann transport with three-phonon scattering and randomly sampled four-phonon processes, after a fit of force constants to given forces (21 atoms, 225 three-phonon q-points): 3.3 min on 16 vCPUs (Intel Xeon).", "Together these used 6.9 vCPU-hours."]}}